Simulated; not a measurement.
{"step": "Ta(N(CH3)2)2(NH2)* + H* → Ta(N(CH3)2)(NH2)* + HN(CH3)2*", "face": "ε-TaN(10-11)", "about": "Part of a network of reactions for the thermal atomic layer deposition of TaN on itself. The slab was cut from the crystal at rev-vdW-DF2's lattice (a = 5.210, c = 2.913 Å), and is 9.2 Å thick, with its lowest 58% of atoms held and N outermost. In rev-vdW-DF2 it had the lowest surface energy of 12 endings with the film's own formula, of 4 low-index faces that aren't polar, each in its smallest cell. In rev-vdW-DF2's tests of this slab with Cl, CO and an adatom, a finer k-mesh than the energies' moved an energy of adsorption by up to 0.02 eV (0.7%), a wider cell (where the site was the same) by 0.006 eV (0.3%), and more held layers by 0.03 eV (1.1%), where the percentages are of those energies' mean size. Vibrations are taken on a rigid slab, so by the reduced mass the stretch of a bond to one of its N, other than H's, can be a quarter or more too low. The film is taken to be this form of the crystal, though it may grow in another, or be amorphous.", "method": "Plane-wave PAW DFT in our DFT code. rev-vdW-DF2 made the structures and vibrations, from starts that learned potentials proposed, and r²SCAN+rVV10, optB88-vdW and RPBE are single points on those structures. optB88-vdW is close kin to rev-vdW-DF2, so their agreement shows little, and RPBE has no dispersion, so it binds large fragments too weakly. A star marks what is adsorbed. Each fragment is alone in its cell on a clean face, where a film that grows is crowded and rough. Energies are electronic, with no zero-point energy unless they say so. The slab is Ta48N48, with its lowest 56 atoms held, in a cell of 1.12 nm² by 27.5 Å, with a dipole correction. Its k-mesh is 2×2 shifted for structures and 3×3 shifted for energies, which are extrapolated from a Gaussian smearing of 0.2 eV. Each energy had a search for lower electronic states. rev-vdW-DF2's also tested for a magnet, and the other methods have spin only where it found one. Wavenumbers are with the slab held still, so by the reduced mass the stretch of a bond to one of its atoms is too low, by up to about half where that atom is much the lighter. Reactants and products are each at their lowest found, and apart, from runs that aren't among those timed here. Atoms count as bonded within 1.22 times the sum of their covalent radii plus 0.1 Å, and hollows of different stacking aren't told apart.", "search": "The learned potential PET-MAD began 18 scans and 40 guesses with the bonds half made, and refined the lowest, which it also tried at 24 other places. Another learned potential climbed from 32 copies of the lowest tops. DFT tried 3 of the lowest paths, and a lower one may exist. Moves between sites and conformers are taken to be faster than the step. One calculator jumped between all these structures, which is the likely cause of any warning on its trajectory's energy.", "known_errors": ["Against 15 barriers of small molecules on Ru, Rh, Ir and NiAl, derived from measurements (three are those of functionals that match molecular beams, one of them RPBE), the mean absolute error was 0.41 eV (46% of the mean size) in rev-vdW-DF2, 0.50 (55%) in r²SCAN+rVV10, 0.35 (39%) in optB88-vdW and 0.16 (18%) in RPBE. On average rev-vdW-DF2 put the 7 from the gas 0.56 eV (77%) too low, the 5 splittings on the surface 0.29 eV (31%) too low and the 3 recombinations 0.28 eV (22%) too high. In rev-vdW-DF2, 29 differences between them of over 0.2 eV (0.87 on average) were 58% off, and 86% had the right sign. So rev-vdW-DF2 missed our pass mark (0.2 eV and 25%, with differences under 50% off and 85% right in sign). RPBE met it. Trends between faces are barely tested. No measured case had a halogen, a precursor or a large ligand, or was on Mo or a silicide.", "In all 26 whole reactions that were checked against tabulated enthalpies (of metal halides, carbonyls and RuO₄), all four methods put the way from the gaseous precursor to the film too far uphill, by a mean 1.6 to 1.9 eV a molecule (47% to 57% of the mean size). Their spread doesn't show this error, and how it's shared among the steps is unknown.", "A random 162 steps were searched again on PET-MAD alone, about three times as hard and from another seed. In rev-vdW-DF2 its top was over 0.1 eV lower (about 14% of a typical barrier) in 24, and that much higher in 11. Only 10 of the lower ones were converged saddles that lead to the products, and those were at most 0.5 eV lower.", "As a test of the program alone, VASP made r²SCAN+rVV10 single points on the same structures for 1099 steps of smaller fragments without spin. Its barriers differed from our DFT code's by a mean 0.004 eV (0.6% of their mean size), and by at most 0.03."], "outcome": "The top is a saddle that was converged on DFT's forces, with a negative curvature along its mode. DFT relaxations from its two sides gave the structures before and after it. Those could stop at 0.05 eV/Å, so either may be a shelf and no true minimum. It's the highest point of a path of several stages, not all of which DFT followed.", "top_above_the_reactants_eV": {"rev-vdW-DF2": 2.37, "r²SCAN+rVV10": 2.5, "optB88-vdW": 2.39, "RPBE": 2.11, "range": "0.39 eV, 17% of their mean size (0.13 eV without RPBE)"}, "reaction_energy_eV": {"rev-vdW-DF2": 0.53, "r²SCAN+rVV10": 0.6, "optB88-vdW": 0.57, "RPBE": 0.52, "range": "0.08 eV, 14% of their mean size (0.07 eV without RPBE)", "signs": "agree"}, "rates": {"about": "By transition-state theory, at kT/h over the highest in free energy of the top and the two sides, with no tunnelling, diffusion or count of equivalent paths. Where two fragments meet, a constant is per site, and is to be multiplied by both coverages. The adsorbate's atoms vibrate harmonically on a rigid slab, with imaginary modes and those under 50 cm⁻¹ raised to that, which understates the entropy of what is loosely bound.", "°C": [200, 300, 400], "forward": {"rev-vdW-DF2_zero_point_change_to_the_top_eV": 0.09, "rev-vdW-DF2_prefactor_over_the_top_at_300_°C_per_s": "4.0e+13", "log10_rate_constant_per_s": {"rev-vdW-DF2": [-12.6, -8.0, -4.7], "r²SCAN+rVV10": [-14.0, -9.2, -5.7], "optB88-vdW": [-12.8, -8.2, -4.9], "RPBE": [-9.8, -5.7, -2.8], "range": [4.2, 3.5, 2.9], "range_without_RPBE": [1.4, 1.2, 1.0]}}, "backward": {"rev-vdW-DF2_zero_point_change_to_the_top_eV": -0.06, "rev-vdW-DF2_prefactor_over_the_top_at_300_°C_per_s": "2.4e+13", "log10_rate_constant_per_s": {"rev-vdW-DF2": [-5.5, -2.2, 0.2], "r²SCAN+rVV10": [-6.3, -2.8, -0.3], "optB88-vdW": [-5.4, -2.1, 0.3], "RPBE": [-2.9, 0.0, 2.0], "range": [3.4, 2.8, 2.3], "range_without_RPBE": [0.9, 0.7, 0.6]}}}, "in_rev-vdW-DF2": {"apart": {"Ta(N(CH3)2)2(NH2)*": "Ta to 1 N and 4 Ta; N to 1 Ta (×2)", "H*": "H to 2 Ta", "Ta(N(CH3)2)(NH2)*": "Ta to 1 N and 4 Ta; N to 1 Ta (×2)", "HN(CH3)2*": "N to 1 Ta"}, "along_the_path": {"before": {"eV_against_the_top_on_the_structures_mesh": -0.14, "parting_Ta1–N6_Å": 2.35, "forming_N6–H23_Å": 1.11, "bonded": "Ta to 1 N and 4 Ta; N to 1 Ta (×2); H to 1 Ta"}, "top": {"eV_against_the_top_on_the_structures_mesh": 0.0, "parting_Ta1–N6_Å": 2.78, "forming_N6–H23_Å": 1.05, "bonded": "Ta to 1 N and 4 Ta; N to 1 Ta (×2)"}, "after": {"eV_against_the_top_on_the_structures_mesh": -0.61, "parting_Ta1–N6_Å": 3.71, "forming_N6–H23_Å": 1.04, "bonded": "Ta to 1 N and 4 Ta; N to 1 Ta (×2)"}}, "at_the_top": {"bonds_to_the_slab_Å": {"Ta1–N(s)": [2.17], "Ta1–Ta(s)": [2.73, 2.97, 3.11, 3.18], "N6–Ta(s)": [2.51], "N20–Ta(s)": [2.19]}, "own_bonds_Å": {"C2–N6": 1.48, "N6–C7": 1.48, "Ta1–N15": 2.04, "C11–N15": 1.45, "N15–C16": 1.45, "Ta1–N20": 2.18}, "bader_charge_e": 0.21, "bader_charges_e": {"Ta1": 1.34, "C2": 0.29, "N6": -1.06, "C7": 0.29, "C11": 0.33, "N15": -1.12, "C16": 0.33, "N20": -1.3}, "work_function_eV": {"clean": 4.28, "with_it": 2.99}, "d_band_centre_of_the_bonded_atoms_when_clean_eV": 0.9, "largest_move_of_a_slab_atom_Å": 0.24, "wavenumbers_cm-1": "172i 48 67 69 82 90 95 108 123 148 149 166 194 204 206 217 223 254 296 332 392 412 455 513 597 687 812 857 933 985 1031 1032 1036 1052 1100 1108 1128 1188 1218 1252 1335 1379 1381 1401 1402 1414 1419 1427 1432 1433 1442 1446 1452 1460 2844 2850 2872 2878 2889 2905 2911 2962 2972 2993 3007 3027 3055 3292 3382", "structure_Å": "Ta1 0.00 0.00 1.21; C2 -2.15 -1.97 2.57; H3 -2.56 -2.71 3.28; H4 -1.87 -1.07 3.14; H5 -2.92 -1.72 1.83; N6 -0.96 -2.52 1.88; C7 0.02 -3.11 2.82; H8 0.42 -2.32 3.47; H9 -0.45 -3.90 3.44; H10 0.85 -3.55 2.25; C11 2.52 -0.42 3.02; H12 3.17 0.41 3.36; H13 2.62 -1.23 3.77; H14 2.89 -0.80 2.06; N15 1.14 0.02 2.90; C16 0.65 0.54 4.17; H17 0.70 -0.24 4.96; H18 -0.39 0.87 4.09; H19 1.26 1.40 4.52; N20 -0.53 2.08 1.61; H21 0.06 2.59 2.28; H22 -1.52 2.18 1.88; H23 -1.34 -3.34 1.34; Ta(s) 1.07 0.19 -1.30; Ta(s) -2.37 0.11 -0.80; Ta(s) -0.22 2.69 -0.46; Ta(s) -0.29 -2.39 -0.53; N(s) 1.37 -1.34 0.19"}}, "run_times": ["a search for a fragment's poses with the learned potential PET-MAD (118 atoms): 1,163 s on 16 vCPUs (Intel Xeon).", "a search for a step's saddles with the learned potential PET-MAD (119 atoms): 1,648 s on 16 vCPUs (AMD EPYC).", "rev-vdW-DF2 search for a saddle and its ends in our DFT code, with the learned potential PET-MAD choosing the steps, 2 runs (119 atoms): 1,889 to 3,092 s each on 16 vCPUs (Intel Xeon).", "rev-vdW-DF2 relaxation of a slab in our DFT code (96 atoms): 72 s on 16 vCPUs (AMD EPYC).", "rev-vdW-DF2 single point on a slab in our DFT code, with a search for lower electronic states, 3 runs (96 to 119 atoms): 88 to 2,315 s each on 16 vCPUs (AMD EPYC, Intel Xeon).", "r²SCAN+rVV10 single point on a slab in our DFT code, with a search for lower electronic states, 2 runs (96 to 119 atoms): 280 to 527 s each on 16 vCPUs (AMD EPYC, Intel Xeon).", "optB88-vdW single point on a slab in our DFT code, with a search for lower electronic states, 2 runs (96 to 119 atoms): 127 to 186 s each on 16 vCPUs (AMD EPYC, Intel Xeon).", "RPBE single point on a slab in our DFT code, with a search for lower electronic states, 2 runs (96 to 119 atoms): 103 to 243 s each on 16 vCPUs (Intel Xeon).", "searches for saddles and their ends with a learned potential, and not DFT (119 atoms): 30 s on one shared H100.", "rev-vdW-DF2 force constants of an adsorbate by finite differences in our DFT code, 4 runs (119 atoms): 802 to 1,559 s each on 16 vCPUs (AMD EPYC)."]}